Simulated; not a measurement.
{"formula": "SnGeO4", "space_group": "I4_1md", "property": "point defect", "of": {"defect": "Cl on O's site", "site": ["O", "8b", 0, 0.1944, 0.7327]}, "method": {"name": "r²SCAN supercell at one k-point, searched from several starting structures in PBEsol, relaxed in VASP, given its energies by single points in our DFT code, corrected for its size, and set against HSE06's band edges", "program": "VASP 6.6.1 for the supercells' structures, with our DFT code for their energies, our DFT code for the band edges and the permittivity, and pydefect 0.10.1 for the correction", "known_error": "Twenty donors' levels were 0.15 eV from measured ones on average, but the seven deeper than 0.1 eV were 0.4 off and the worst 1.4; formation energies were 0.5 eV off for Schottky and Frenkel pairs, nearly all in halides, and a like calculation of neutral oxygen vacancies was 0.8 eV off. All those tests but the oxygen vacancies' had VASP's energies for the supercells, and not our DFT code's. The cells weren't relaxed again in our DFT code, which would usually change the energies only slightly."}, "notes": ["Charges from +1 to −1 were calculated, in a supercell of 96 atoms whose images lie 11.0 Å apart. There, at one mean-value k-point, away from Γ, VASP relaxed eleven defect structures with PBEsol, and then, with r²SCAN, the best at each charge that the defect held. A relaxation stops, often at its first step in the second functional, once it is predicted to gain under 4 meV more in the first or 8 meV in the second, and that gain is counted. One that runs out of steps may have up to 50 meV left. The size correction (after Kumagai and Oba) uses a static permittivity of 10.1 to 17.8 by axis. Of two sites it is on the one that is lowest at a charge of +1, by 0.97 eV in PBEsol. Its other charges were started only there, and on another site its levels may differ.", "The remaining notes are on the crystal's structure and ground state.", "The gap of an oxide of Zn, Cd, In or tetravalent Sn in r²SCAN is often half the real one."], "caution": "Some of these results are doubtful; see the notes after them.", "structure": {"cell": {"a": 6.506, "c": 6.074}, "sites": [["Sn", "4a", 0, 0, 0], ["Ge", "4a", 0, 0, 0.497], ["O", "8b", 0, 0.1902, 0.2671], ["O", "8b", 0, 0.1944, 0.7327]], "relaxed_in": "r²SCAN", "starting_structure": "a calculated one from the Alexandria database"}, "values": {"host_band_gap_eV": 3.06, "stable_charges": [1, 0], "further_charges_may_be_stable": true, "transition_levels": [{"charges": "+1/0", "above_valence_band_eV": 3.04, "below_conduction_band_eV": 0.01, "kind": "shallow donor"}], "formation_energy_with_fermi_level_at_valence_band_top_eV": {"+1": -0.21, "0": 2.83}, "formation_energy_with_fermi_level_in_mid_gap_eV": 1.32, "growth_for_these_energies": {"favours_the_defect": "most", "chemical_potentials_from_elements_at_0_K_eV": {"Cl": -1.2, "O": -2.29}, "in_equilibrium_with": ["the phases into which the crystal would decompose, in its place", "solid SnO₂ from the Materials Project", "solid SnCl₂ from the Materials Project"]}}, "ground_state": {"method": "r²SCAN", "program": "our DFT code", "energy_above_hull_meV_per_atom": 50, "magnetic_order": "none"}, "notes_on_the_results": {"notes": ["Aligned by the mean electrostatic potential, HSE06's valence-band top lies 0.91 eV below r²SCAN's, and its conduction-band bottom 0.25 eV above r²SCAN's, whose gap is 1.90 eV with the supercell's settings. These values leave out spin–orbit coupling, which hardly changes the ground state's gap. Unless it is said below, a deep level stays put while those edges move, so its depth changes by that edge's shift.", "The formation energies and levels are from single points in our DFT code with r²SCAN, at the same k-point, on the structures that VASP relaxed: the perfect cell's and the defect's at a charge of +1. The elements' energies are our DFT code's too, as the chemical potentials are. The structures, the spins, the orbitals that decide which states count and the band masses are VASP's. So are r²SCAN's own gap and band edges above.", "The level (+1/0) is shallow: no deeper state of its electron was found by a search that began in PBEsol, and a hydrogen-like model with a calculated band mass of 0.24 free-electron masses binds it by roughly 0.015 eV.", "At a charge of +1, it has 2 Ge at 2.25 to 2.29 Å, 1 Sn at 2.34 Å and 3 O at 2.67 to 2.74 Å, where O had 2 Ge at 1.91 to 1.99 Å, 1 Sn at 2.06 Å and 3 O at 2.53 to 2.68 Å.", "These energies put the crystal 50 meV per atom above its competing phases of other formulas, so it is taken as level with them, which narrows the chemical potentials' range or fixes them.", "At a charge of −1 the extra electrons spread widely from each of the search's usual starting structures that settled in PBEsol, whose conduction band lies too low. So four distorted starting structures were relaxed again at a k-point where that band lies 0.91 eV higher. None gave a settled structure with those electrons localised in the gap. A DX centre isn't ruled out.", "Cl₂ and O₂ are taken as no richer than at 1000 K and 1 bar, and all else is at 0 K. With the Fermi level less than 0.21 eV above the valence-band top its energy is below zero, so it would form until it had pushed the Fermi level back. The supercell's shape and volume were held, and the strain around this Cl reaches its images, so the formation energies may be too high or too low.", "Only the nearest neighbours are listed, so longer bonds may be left out. HSE06 often makes so wide a gap too narrow, by a few tenths of an eV or, in the widest, by over 2 eV, so levels may lie further from one edge or both than is given, and one just inside the true gap may be missed. The edges' error also passes into the formation energies of charged states, and of those with a shallow or localised carrier."]}, "run_times": {"this_property": ["Our DFT code, r²SCAN single point (12 atoms, 4×4×4 k-mesh): 8 s on 4 vCPUs (AMD EPYC).", "Our DFT code, HSE06 single point (12 atoms, 4×4×4 k-mesh): 16 s on 16 vCPUs (AMD EPYC).", "Our DFT code, r²SCAN single point with band energies (12 atoms, 192 k-points, bands at 4 k-points): 11 s on 4 vCPUs (AMD EPYC).", "Our DFT code, r²SCAN DFPT Γ-point phonons, permittivity and Born charges with their ground state (12 atoms, 5×5×5 k-mesh, further k-points of its own for the field's response): 35 s on 16 vCPUs (AMD EPYC).", "pydefect, finite-size charge corrections, 12 runs: 2 s each on 4 vCPUs (Intel Xeon), summing to 24 s.", "Our DFT code, r²SCAN single point, 2 runs (96 atoms, 1 k-point): 45 s (charged cell) and 51 s on 4 vCPUs (Intel Xeon).", "Its runs, timed or not, include those on the perfect crystal, and any on an element, but not those behind its hull of competing phases."]}}